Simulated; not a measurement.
{"formula": "Rb3VF6", "space_group": "C2/m", "property": "Bader charges", "method": {"name": "r²SCAN+U (U = 1 eV on V), with Bader's analysis of the density", "program": "our DFT code", "known_error": "In our tests on over 100 crystals, our DFT code's and VASP's mean charges of an element differed by 0.01 e in the median, and by about 0.3 e at most, in perchlorates, where our DFT code's match a calculation with all the electrons."}, "notes": ["A Bader charge is not an oxidation state: in a salt it's usually smaller, and in an alloy it also counts how the atoms share the space.", "Our own script averages the atoms' charges, and gives any maximum of the density on a bond between two like atoms of a non-metal or metalloid to those atoms.", "The remaining notes are on the crystal's structure and ground state.", "In our tests on five chlorides and bromides, the gap in r²SCAN with a U was up to 1.5 eV too narrow. We have tested no fluoride, whose gap may be several eV too narrow.", "r²SCAN+U can choose the wrong magnetic order, or give one to a crystal that really has none.", "With a U, an order of the d orbitals can distort a crystal far more than it really does."], "caution": "The crystal's structure or ground state is in some doubt; see the notes after the results.", "structure": {"cell": {"a": 10.83, "b": 6.266, "c": 6.544, "beta": 123.47}, "sites": [["Rb", "2a", 0, 0, 0], ["Rb", "4i", 0.2405, 0, 0.732], ["V", "2d", 0, 0.5, 0.5], ["F", "4i", 0.2973, 0, 0.2128], ["F", "8j", 0.0514, 0.2805, 0.3477]], "relaxed_in": "r²SCAN+U (U = 1 eV on V)", "starting_structure": "a calculated one from the Materials Cloud three-dimensional crystals database, as copied in the data set Massive Atomic Diversity"}, "values": {"mean_charges_e": {"Rb": 0.91, "V": 2.11, "F": -0.81}, "mean_basin_volumes_Å3": {"Rb": 26.1, "V": 7.7, "F": 16.4}}, "ground_state": {"method": "r²SCAN+U", "program": "our DFT code", "energy_above_hull_meV_per_atom": 0, "magnetic_order": "ferromagnetic", "kind_of_order_is_decided_in_this_method": false}, "notes_on_the_results": {"notes": ["The remaining notes are on the crystal's structure and ground state.", "The crystal's relaxation moved far from the starting structure.", "The crystal's relaxation began in space group Fm-3m with 10 atoms in the primitive cell, and didn't keep that symmetry.", "The magnetic order is undecided, since the lowest states are too close to rank with confidence."]}, "run_times": {"this_property": ["Our DFT code, r²SCAN+U single point with Bader charges (10 atoms, 192 k-points, spin-polarised): 18 s on 16 vCPUs (AMD EPYC)."]}}